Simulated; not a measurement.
{"formula": "CaPtZnGe2", "space_group": "I-4m2", "property": "orbital make-up of the electronic states", "method": {"name": "r²SCAN, with Löwdin's projections of the states", "program": "our DFT code", "known_error": "In our tests on 61 crystals, our DFT code and VASP agreed within 0.05 eV on a centre and 1 point on a share nine times in ten, but another choice of orbitals often changes a share by 10 to 60% of itself, and typically moves a centre by 0.1 eV, or by 0.3 for an early metal's d and 0.7 for a metal's p."}, "notes": ["Our DFT code projects the states on free atoms' orbitals, made orthogonal by Löwdin's method, and our own script averages over energy, so counts and shares are approximate.", "A shell's centre is the mean energy of the middle 80% of its filled states, over all its element's atoms, and its marks are the means around their 10% and 90% points. Its count includes its share of the bonds, so a formally empty shell has one too.", "In our tests against measurement (in arXiv:1505.05245 and arXiv:2007.11150), r²SCAN put the d states of Zn and Cd 1.6 to 3.2 eV too high.", "Energies are from the Fermi level, and states are counted down to −12 eV, or −17 for Zn 3d, Ge 4s and Ge 4p. A shell may have gaps between its marks, so its centre is a mean and needn't be a level. Weight in a distant band can pull a mark far out, and the centre too.", "Densities of states are of both spins, and are converged to about 5%, except beside narrow peaks and in dips. Those at the Fermi level are averaged over about 0.1 eV, so beside a steep edge they take in its tail.", "The rest of the states lies in shells that aren't named, such as most elements' outer s, or in no orbital, as between the atoms. Most metals' empty p shells aren't projected on, so their neighbours' counts and shares take in part of that weight.", "The empty d shell of Ca is projected on for the shares, and not for the counts.", "The d shell of Ca is wide enough to take in part of the neighbours' states, so its weight at the Fermi level can be too high.", "These states are calculated without spin–orbit coupling, which would split Pt 5d."], "values": {"filled_shells": {"Pt 5d": {"electrons_per_atom": 9.2, "centre_eV": -3.58, "lower_mark_eV": -5.3, "upper_mark_eV": -1.4}, "Zn 3d": {"electrons_per_atom": 10.0, "centre_eV": -7.73, "lower_mark_eV": -8.0, "upper_mark_eV": -7.3}, "Ge 4s": {"electrons_per_atom": 1.5, "centre_eV": -9.17, "lower_mark_eV": -11.2, "upper_mark_eV": -2.8}, "Ge 4p": {"electrons_per_atom": 3.5, "centre_eV": -3.45, "lower_mark_eV": -7.2, "upper_mark_eV": -0.7}}, "states_at_the_fermi_level_per_eV_per_atom": 0.31, "mean_states_per_eV_per_atom_in_ranges_from_the_fermi_level": {"−1.5 to 0 eV": 0.44, "−0.3 to 0 eV": 0.38, "0 to 0.3 eV": 0.25, "0 to 1.5 eV": 0.21}, "shares_at_the_fermi_level_percent": {"Ge 4p": 45, "Pt 5d": 21, "Ca 3d": 17, "Ge 4s": 5, "Zn 3d": 1, "the rest": 10}, "states_at_the_fermi_level_per_eV_per_atom_of_its_element": {"Ca 3d": 0.27, "Pt 5d": 0.32, "Zn 3d": 0.016, "Ge 4s": 0.039, "Ge 4p": 0.35}}, "structure": {"cell": {"a": 4.182, "c": 10.618}, "sites": [["Ca", "2a", 0, 0, 0], ["Pt", "2c", 0, 0.5, 0.25], ["Zn", "2d", 0, 0.5, 0.75], ["Ge", "4e", 0, 0, 0.3835]], "relaxed_in": "r²SCAN", "starting_structure": "a calculated one from the Alexandria database"}, "ground_state": {"method": "r²SCAN", "program": "our DFT code", "energy_above_hull_meV_per_atom": 39, "magnetic_order": "none"}, "notes_on_the_results": {"notes": ["Within 1.5 eV of the Fermi level the density of states, per eV and atom and averaged over about 0.1 eV, is highest (0.48) at the lower end of that range. Within 1.5 eV of the Fermi level it is lowest (0.14) at +1.40 eV."]}, "run_times": {"this_property": ["Our DFT code, r²SCAN single point with density of states, 2 runs (5 atoms, 9×9×9 k-mesh, 17×17×17 k-mesh for the density of states): 84 to 96 s each on 4 vCPUs (Intel Xeon).", "Of these, the runs added for the analysis of the shells (methods run: r²SCAN) used 5.6 vCPU-minutes.", "Of these, the runs added for the analysis of the Fermi level (methods run: r²SCAN) used 6.4 vCPU-minutes.", "A calculation may also rest on runs that weren't added for it."]}}